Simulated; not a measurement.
{"material": "Fm-3m PaN(111) on I4₁/amd Sn(101)", "family": "joints between two conductors", "design": {"substrate": "Sn", "film": "PaN", "fit": 1}, "method": "One abrupt interface between two stoichiometric slabs in vacuum, at 0 K, with the film strained to the substrate. Indices are on the axes of each space group's standard setting. Each crystal was relaxed beforehand in r²SCAN+rVV10 in VASP. The learned potential PET-MAD ranked its faces and endings, and with D3 chose the arrangement, and but for magnetic metals and some other magnets set the film's thinning and inner displacements and each slab's far face, which DFT holds as they are. r²SCAN+rVV10 in our DFT code (PAW, 480 eV, dipole correction) relaxed up to 6 Å on each side of the interface, and the same atoms of each slab alone, for up to three pairs of endings. The values are those of the pair with the highest work of separation less the cost of its two cuts, which is the potential's less what the bare slabs gain in DFT.", "check_against_measurements": {"summary": "The works were compared with published values for 30 pairs. The 6 pairs of solid elements, whose values rest on estimated surface energies, were 0.27 J/m² off (root mean square), but the 24 of a metal on a carbide, nitride or boride, mostly measured as liquid drops and then raised by 28% (the median by which the solid metals' calculated surface energies exceed their liquids' measured surface tensions), were 1.3 J/m² too high on average, and their differences hardly beat predicting none (1.15 against 1.26 J/m²). The work functions of 41 faces, nearly all of elements, were 0.31 eV off, and 0.11 eV too low on average. Works between other compounds, and the distance, are unchecked. About a fifth of the library was added after this comparison: most of its magnets, ordered alloys and semimetals, every crystal of over 24 atoms, and those with Pr, Nd or a noble gas.", "properties": {"work of separation": {"bar": "missed, with an error in a change of 1.18 J/m², against a bar of 0.45 and 1.44 for predicting no change", "least_change_taken_as_resolved": "1.45 J/m²"}, "contact potential": {"bar": "missed, with an error in a change of 0.41 eV, against a bar of 0.30 and 0.82 for predicting no change", "least_change_taken_as_resolved": "0.45 eV"}}}, "warnings": ["Nothing tests how far the two crystals would react in time, or whether this interface could be grown. Other faces, endings or oxygen contents can give very different values."], "caution": "Some of these results are doubtful; see the notes after them.", "substrate": {"formula": "Sn", "space_group": "I4_1/amd", "lattice_lengths_A": [5.836, 5.836, 3.185], "face": "(101)", "cells_in_the_ending": 1, "outer_planes_before_relaxing": "Sn, Sn at 0.7 Å, Sn at 2.8 Å", "bare_work_function_eV": 4.11}, "film": {"formula": "PaN", "space_group": "Fm-3m", "lattice_lengths_A": [4.935, 4.935, 4.935], "face": "(111)", "cells_in_the_ending": 1, "outer_planes_before_relaxing": "Pa, N at 1.4 Å, Pa at 2.8 Å", "on_the_relaxed_bare_face": "each element's outermost atom lies at a depth of 0.0 Å for Pa and 1.4 Å for N", "note": "The lattice lengths are the unstrained crystal's, and the bare levels the strained film's.", "bare_work_function_eV": 3.53}, "fit": "4 cells of PaN(111) on 2 of Sn(101), with [1-21] along [010], in 38.8 Å² and 60 atoms; the film is strained by −3.4% and −4.7% in the plane and +6.7% along its normal", "values": {"work_of_separation_J_per_m2": 2.69, "shortest_distance_across_A": 3.24, "contact_potential_eV": -0.58}, "standard_errors": {}, "definitions": {"work_of_separation_J_per_m2": "The energy to part the interface into two relaxed slabs, with the film still strained.", "shortest_distance_across_A": "The shortest distance between an atom of the substrate and one of the film.", "contact_potential_eV": "The film's work function less the substrate's, on the bare faces that join."}, "search": ["the learned potential PET-MAD, with D3's dispersion, relaxed 32 placings of 2 pairs of endings, and has a work of separation of 2.84 J/m² for this one", "Sn ends, before relaxing and in one cell of its face, in Sn, Sn at 0.7 Å, Sn at 2.8 Å", "PaN ends, before relaxing and in one cell of its face, in Pa, N at 1.4 Å, Pa at 2.8 Å"], "other_endings": [], "bonding": "shortest distance across 3.24 Å (Pa–Sn, the film's atom first); contacts within 1.17 times their covalent radii and 0.7 Å of both atoms' shortest: Pa–Sn 30.9 per nm² at 3.24–3.42 Å", "structure": {"cell_A": [[-3.85, 4.386, 0.0], [-4.997, -4.386, 0.0], [0.0, 0.0, 40.96]], "symbols": "Sn Sn Sn Sn Sn Sn Sn Sn Sn Sn Sn Sn Sn Sn Sn Sn Sn Sn Sn Sn N Pa N Pa N Pa N Pa N Pa N Pa N Pa N Pa N Pa N Pa N Pa N Pa N Pa N Pa N Pa N Pa N Pa N Pa N Pa N Pa", "substrate_atoms": 20, "positions_from_the_learned_potential_A": [[-4.89, -0.41, 6.77], [-2.7, 1.5, 7.38], [-6.0, -1.39, 9.44], [-3.78, 0.56, 10.11], [-2.13, 2.01, 12.24], [-4.92, -0.43, 12.94], [-3.27, 1.02, 15.33], [-6.0, -1.38, 15.53], [-5.44, -0.88, 18.34], [-2.98, 1.24, 18.31], [-4.31, 3.97, 6.77], [-7.13, 1.5, 7.38], [-5.43, 3.0, 9.44], [-8.21, 0.56, 10.11], [-2.7, -2.37, 12.24], [-0.49, -0.43, 12.94], [-4.34, -3.8, 15.46], [-2.08, -1.83, 15.45], [-8.76, 0.07, 18.32], [-6.22, 2.29, 18.35], [-3.62, -0.6, 34.19], [-4.9, 0.85, 33.22], [-5.51, -0.97, 31.54], [-3.61, -0.61, 30.12], [-4.89, 0.85, 28.59], [-5.51, -0.98, 27.07], [-3.62, -0.61, 25.55], [-4.9, 0.84, 24.04], [-5.51, -0.98, 22.48], [-3.61, -0.61, 21.04], [-6.12, -2.79, 34.19], [-7.4, -1.34, 33.22], [-3.01, 1.23, 31.54], [-6.11, -2.81, 30.12], [-7.39, -1.34, 28.59], [-3.01, 1.21, 27.07], [-6.12, -2.8, 25.55], [-7.39, -1.35, 24.04], [-3.0, 1.21, 22.48], [-6.11, -2.8, 21.02], [-6.8, 0.5, 34.19], [-4.22, -2.44, 33.22], [-8.68, 0.13, 31.54], [-6.79, 0.48, 30.12], [-4.22, -2.44, 28.59], [-8.68, 0.12, 27.07], [-6.8, 0.49, 25.55], [-4.22, -2.45, 24.04], [-8.69, 0.12, 22.48], [-6.8, 0.49, 21.03], [-4.3, 2.69, 34.19], [-1.73, -0.25, 33.22], [-6.18, 2.32, 31.54], [-4.29, 2.68, 30.12], [-1.72, -0.24, 28.59], [-6.19, 2.31, 27.07], [-4.3, 2.68, 25.55], [-1.72, -0.25, 24.04], [-6.18, 2.31, 22.48], [-4.28, 2.67, 21.03]], "relaxed_positions_A": [[-4.89, -0.41, 6.77], [-2.7, 1.5, 7.38], [-6.0, -1.39, 9.44], [-3.78, 0.56, 10.11], [-2.13, 2.01, 12.24], [-4.92, -0.43, 12.94], [-3.28, 1.01, 15.3], [-6.0, -1.35, 15.55], [-5.4, -0.83, 18.34], [-2.91, 1.33, 18.28], [-4.31, 3.97, 6.77], [-7.13, 1.5, 7.38], [-5.43, 3.0, 9.44], [-8.21, 0.56, 10.11], [-2.7, -2.37, 12.24], [-0.49, -0.43, 12.94], [-4.35, -3.79, 15.46], [-2.06, -1.8, 15.43], [-8.8, 0.05, 18.3], [-6.28, 2.27, 18.33], [-3.61, -0.6, 34.1], [-4.88, 0.85, 33.13], [-5.49, -0.97, 31.45], [-3.6, -0.62, 30.04], [-4.88, 0.85, 28.51], [-5.49, -0.98, 26.99], [-3.61, -0.61, 25.48], [-4.88, 0.84, 24.0], [-5.49, -0.98, 22.49], [-3.59, -0.62, 21.02], [-6.11, -2.8, 34.1], [-7.38, -1.34, 33.13], [-2.99, 1.23, 31.45], [-6.1, -2.81, 30.04], [-7.38, -1.34, 28.51], [-3.0, 1.21, 26.99], [-6.11, -2.81, 25.48], [-7.38, -1.35, 24.0], [-2.99, 1.21, 22.49], [-6.09, -2.81, 21.01], [-6.78, 0.49, 34.1], [-4.21, -2.44, 33.13], [-8.67, 0.13, 31.45], [-6.77, 0.48, 30.04], [-4.2, -2.44, 28.51], [-8.67, 0.11, 26.99], [-6.78, 0.48, 25.48], [-4.21, -2.45, 24.0], [-8.67, 0.11, 22.49], [-6.78, 0.47, 21.01], [-4.28, 2.69, 34.1], [-1.71, -0.25, 33.13], [-6.17, 2.32, 31.45], [-4.27, 2.67, 30.04], [-1.7, -0.25, 28.51], [-6.17, 2.31, 26.99], [-4.28, 2.68, 25.48], [-1.71, -0.25, 24.0], [-6.17, 2.3, 22.49], [-4.28, 2.66, 21.01]], "largest_force_eV_per_A": 0.078}, "notes_on_the_results": {"warnings": ["The joined cell has rearranged, moving an atom of Sn in Sn by 1.4 Å, and another search could end elsewhere.", "In the joined cell, through much of the slab of Sn, some distances between neighbours have changed by about 0.5 Å beyond any strain, so it may no longer have the structure that is named."]}, "run_times": ["structure search with the learned potential PET-MAD and D3 (60 atoms): 94 s on 16 vCPUs (AMD EPYC).", "r²SCAN+rVV10 relaxation of a slab in our DFT code, 2 runs (40 to 60 atoms): 287 to 1,463 s each on 16 vCPUs (Intel Xeon).", "r²SCAN+rVV10 single point of a slab in our DFT code, 2 runs (40 to 60 atoms): 325 to 841 s each on 16 vCPUs (Intel Xeon).", "r²SCAN+rVV10 relaxation of a slab in our DFT code (20 atoms): 119 s on 16 vCPUs (Intel Xeon).", "r²SCAN+rVV10 single point of a slab in our DFT code (20 atoms): 39 s on 16 vCPUs (Intel Xeon)."]}